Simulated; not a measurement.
{"formula": "LaCu3Ru4O12", "space_group": "Im-3", "property": "plasma frequency and Fermi velocity", "method": {"name": "r²SCAN", "program": "The DFT code and BoltzTraP2 26.3.1", "known_error": "In our tests on 28 metals, its plasma frequencies missed the measured ones by 13% in the median and were mostly too high, most of all in the magnets Fe and FeSn, at 1.7 and 2.6 times the measured."}, "notes": ["BoltzTraP2 interpolated the bands from 2807 irreducible k-points. The sums over the Fermi surface are at 300 K, without spin–orbit coupling. The plasma frequency is Drude's, unscreened. All electrons are taken to have one mean free path λ, which isn't calculated. Correlations that make electrons heavier are left out.", "These are the figures of the magnetic order that is given, and can change much with that order.", "The remaining notes are on the crystal's structure and ground state.", "r²SCAN binds monovalent Cu in oxides too weakly against divalent Cu and the metal, by about 0.1 eV for each Cu atom in our test against measurement. So it makes Cu₂O unstable against CuO and Cu, though the real one is stable.", "Without a U, r²SCAN can turn an insulating oxide or halide with moments into a metal.", "r²SCAN can give a metal moments that are too large, or that the real one lacks, and can choose the wrong order."], "caution": "The crystal's structure or ground state is in some doubt; see the notes after the results.", "values": {"plasma_frequency_eV": 2.02, "rms_fermi_velocity_1e5_m_per_s": 2.18, "resistivity_times_mean_free_path_1e-16_ohm_m2": 29.7, "spin_polarisation_of_current_percent": -100}, "structure": {"cell": {"a": 7.471}, "sites": [["La", "2a", 0, 0, 0], ["Cu", "6b", 0, 0.5, 0.5], ["Ru", "8c", 0.25, 0.25, 0.25], ["O", "24g", 0, 0.1727, 0.3084]], "relaxed_in": "r²SCAN", "starting_structure": "a calculated one from the Materials Project"}, "ground_state": {"method": "r²SCAN", "program": "dft", "energy_above_hull_meV_per_atom": 9, "magnetic_order": "ferrimagnetic"}, "notes_on_the_results": {"notes": ["The mean plasma frequency is 0.00 eV for the majority spin and 2.02 eV for the minority spin, which add in squares. In these sums the two spins have 0.00 and 0.34 states per eV and atom. With one relaxation time, the current's spin polarisation is 100%, in favour of the minority spin.", "The remaining notes are on the crystal's structure and ground state.", "The ground state leaves out spin–orbit coupling, which is strong on Ru, and can change or remove the moments, and with them the order and any gap."]}, "run_times": {"this_property": ["r²SCAN single point with band energies, 19 runs (20 atoms, 8×8×8 k-mesh, spin-polarised): from 17 s (bands at 24 k-points) to 73 s (bands at 401 k-points) on 16 vCPUs, summing to 13 min.", "BoltzTraP2, band interpolation and Boltzmann transport, 6 runs (20 atoms): from 5 s (16 bands, 24 irreducible k-points) to 1.9 min (18 bands, 2,807 irreducible k-points) on 4 vCPUs (Intel Xeon), summing to 2.7 min.", "Together these used 3.6 vCPU-hours."]}}